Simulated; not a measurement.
{"formula": "TiRhPt6", "space_group": "P4/mmm", "property": "orbital make-up of the electronic states", "method": {"name": "r²SCAN, with Löwdin's projections of the states", "program": "our DFT code", "known_error": "In our tests on 61 crystals, our DFT code and VASP agreed within 0.05 eV on a centre and 1 point on a share nine times in ten, but another choice of orbitals often changes a share by 10 to 60% of itself, and typically moves a centre by 0.1 eV, or by 0.3 for an early metal's d and 0.7 for a metal's p."}, "notes": ["Our DFT code projects the states on free atoms' orbitals, made orthogonal by Löwdin's method, and our own script averages over energy, so counts and shares are approximate.", "A shell's centre is the mean energy of the middle 80% of its filled states, over all its element's atoms, and its marks are the means around their 10% and 90% points. Its count includes its share of the bonds, so a formally empty shell has one too.", "Energies are from the Fermi level, and states are counted down to −12 eV, or −17 for Ti 3d. A shell may have gaps between its marks, so its centre is a mean and needn't be a level. Weight in a distant band can pull a mark far out, and the centre too.", "Densities of states are of both spins, and are converged to about 5%, except beside narrow peaks and in dips. Those at the Fermi level are averaged over about 0.1 eV, so beside a steep edge they take in its tail.", "The rest of the states lies in shells that aren't named, such as most elements' outer s, or in no orbital, as between the atoms. Most metals' empty p shells aren't projected on, so their neighbours' counts and shares take in part of that weight.", "These states are calculated without spin–orbit coupling, which would split Pt 5d.", "The remaining notes are on the crystal's structure and ground state.", "The magnetic orders were compared without spin–orbit coupling, which is strong on Rh, and can change which is lowest.", "r²SCAN can give a metal moments that are too large, or that the real one lacks, and can choose the wrong order."], "caution": "The crystal's structure or ground state is in some doubt; see the notes after the results.", "structure": {"cell": {"a": 5.539, "c": 3.915}, "sites": [["Ti", "1a", 0, 0, 0], ["Rh", "1c", 0.5, 0.5, 0], ["Pt", "2f", 0, 0.5, 0], ["Pt", "4k", 0.2476, 0.2476, 0.5]], "relaxed_in": "r²SCAN", "starting_structure": "a calculated one from the Alexandria database"}, "values": {"filled_shells": {"Ti 3d": {"electrons_per_atom": 2.7, "centre_eV": -2.94, "lower_mark_eV": -6.1, "upper_mark_eV": -0.5}, "Rh 4d": {"electrons_per_atom": 8.2, "centre_eV": -2.36, "lower_mark_eV": -5.6, "upper_mark_eV": -0.3}, "Pt 5d": {"electrons_per_atom": 8.9, "centre_eV": -3.7, "lower_mark_eV": -6.1, "upper_mark_eV": -1.0}}, "states_at_the_fermi_level_per_eV_per_atom": 1.07, "mean_states_per_eV_per_atom_in_ranges_from_the_fermi_level": {"−1.5 to 0 eV": 1.02, "−0.3 to 0 eV": 1.33, "0 to 0.3 eV": 0.87, "0 to 1.5 eV": 0.76}, "shares_at_the_fermi_level_percent": {"Pt 5d": 66, "Rh 4d": 24, "Ti 3d": 5, "the rest": 5}, "states_at_the_fermi_level_per_eV_per_atom_of_its_element": {"Ti 3d": 0.46, "Rh 4d": 2.05, "Pt 5d": 0.94}}, "ground_state": {"method": "r²SCAN", "program": "our DFT code", "energy_above_hull_meV_per_atom": 55, "magnetic_order": "antiferromagnetic", "kind_of_order_is_decided_in_this_method": false}, "notes_on_the_results": {"notes": ["Within 1.5 eV of the Fermi level the density of states, per eV and atom and averaged over about 0.1 eV, is highest (1.59) at +1.45 eV. Within 1.5 eV of the Fermi level it is lowest (0.35) at +0.85 eV.", "The remaining notes are on the crystal's structure and ground state.", "The magnetic order is undecided, since the lowest states are too close to rank with confidence.", "Spin–orbit coupling takes the ground state's largest spin moment from 0.83 to 0.52 μB."]}, "run_times": {"this_property": ["Our DFT code, r²SCAN single point with density of states (16 atoms, 225 k-points, 1,377-point k-mesh for the density of states, spin-polarised): 43 s on 16 vCPUs (AMD EPYC)."]}}